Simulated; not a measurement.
{"formula": "Co4Ir3", "space_group": "Immm", "property": "altermagnetism and spin splitting", "method": {"name": "r²SCAN", "program": "dft", "known_error": "Its classing of a given order agreed with a second analysis for all 137 antiferromagnets in our tests, so it is as sure as the calculated order and structure."}, "notes": ["The values leave out spin–orbit coupling.", "The remaining notes are on the crystal's structure and ground state.", "r²SCAN puts the magnetic metals Cr, Fe and Co too low in energy beside many of their compounds, so one that has been made can seem unstable, most of all where that element is among its competing phases.", "r²SCAN can give a metal moments that are too large, or that the real one lacks, and can choose the wrong order."], "values": {"is_altermagnet": false, "largest_spin_moment_within_a_sphere_μB": 2.06}, "structure": {"cell": {"a": 2.655, "b": 3.606, "c": 18.316}, "sites": [["Co", "4i", 0, 0, 0.2854], ["Co", "4i", 0, 0, 0.4276], ["Ir", "2a", 0, 0, 0], ["Ir", "4i", 0, 0, 0.1454]], "relaxed_in": "r²SCAN", "starting_structure": "a calculated one from the Alexandria database"}, "ground_state": {"method": "r²SCAN", "program": "dft", "energy_above_hull_meV_per_atom": 78, "magnetic_order": "antiferromagnetic"}, "notes_on_the_results": {"notes": ["In the calculated order, spins are parallel out to 2.61 Å, and opposed in 1/3 of the Co2–Co2 pairs at 2.65 Å and in none of the Co1–Co1 pairs at 2.66 Å. An element's sites are numbered as they come in the structure. The real crystal's pattern can be another.", "It isn't an altermagnet, since a translation takes one spin's atoms to the other's, which makes the two spins' bands the same at every k-point. None of the orders that were searched is one."]}}